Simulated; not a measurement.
{"series": "The ions of CoCl₃₋ₙBrₙ, in the gas", "what_changes": "the number of Cl ligands that Br replaces, n", "about": "These values are gathered from the members' own records, and the series may have further members that aren't given here. A pair of members is compared in the methods that have both. The methods disagree on it if two put it in opposite orders, each by more than any stated margin, and it's otherwise too close to tell if one is within that margin. Signs are counted likewise. A percentage is null where the mean size is within the margin. Agreement between methods doesn't show that they're right.", "quantities": [{"quantity": "the vertical ionisation energy, in eV", "methods_and_checks": ["Single points in PySCF, in a triple-zeta basis with diffuse functions (quadruple zeta for CCSD(T)), on ωB97X-D3(BJ) structures, with a shared spin–orbit shift and, unless the value is vertical, zero-point energy. A member may never have been made. The check that follows covers only the members that are marked as within it. On 24 measured vertical ionisation energies of transition metals' compounds (d⁰ and d¹⁰ halides and oxides, metallocenes and two carbonyls), ωB97M-V is off by a mean of 0.22 eV (2.3%), which passes the limit of 5% that was set beforehand, as do its trends."], "members": [{"member": "CoCl3", "ωB97M-V": 11.4, "PBE0-D3(BJ)": 11.08, "r²SCAN-D4": 10.67, "B2GP-PLYP-D3(BJ)": 11.5, "CCSD(T)": 11.28}, {"member": "CoCl2Br", "ωB97M-V": 10.85, "PBE0-D3(BJ)": 10.71, "r²SCAN-D4": 10.65, "B2GP-PLYP-D3(BJ)": 10.85, "CCSD(T)": 10.95}, {"member": "CoClBr2", "ωB97M-V": 10.5, "PBE0-D3(BJ)": 10.38, "r²SCAN-D4": 10.34, "B2GP-PLYP-D3(BJ)": 10.71, "CCSD(T)": 10.62}, {"member": "CoBr3", "ωB97M-V": 10.24, "PBE0-D3(BJ)": 10.11, "r²SCAN-D4": 10.08, "B2GP-PLYP-D3(BJ)": 10.04, "CCSD(T)": 10.32}], "agreement": {"margin": 0.05, "all methods": {"on_each_member's_sign": {"agree": 4, "disagree": 0}, "on_each_pair's_order": {"agree": 5, "disagree": 0, "too_close_to_tell": 1}}, "PBE0-D3(BJ) against ωB97M-V": {"on_each_member's_sign": {"agree": 4, "disagree": 0}, "on_each_pair's_order": {"agree": 6, "disagree": 0}, "mean_difference": -0.177, "mean_absolute_difference_as_percent_of_the_mean_size": 1.7, "mean_absolute_difference_in_changes_between_members_as_percent_of_their_mean_size": 15.9}, "r²SCAN-D4 against ωB97M-V": {"on_each_member's_sign": {"agree": 4, "disagree": 0}, "on_each_pair's_order": {"agree": 5, "disagree": 0, "too_close_to_tell": 1}, "mean_difference": -0.312, "mean_absolute_difference_as_percent_of_the_mean_size": 2.9, "mean_absolute_difference_in_changes_between_members_as_percent_of_their_mean_size": 45.7}, "B2GP-PLYP-D3(BJ) against ωB97M-V": {"on_each_member's_sign": {"agree": 4, "disagree": 0}, "on_each_pair's_order": {"agree": 6, "disagree": 0}, "mean_difference": 0.0275, "mean_absolute_difference_as_percent_of_the_mean_size": 1.2, "mean_absolute_difference_in_changes_between_members_as_percent_of_their_mean_size": 34.7}, "CCSD(T) against ωB97M-V": {"on_each_member's_sign": {"agree": 4, "disagree": 0}, "on_each_pair's_order": {"agree": 6, "disagree": 0}, "mean_difference": 0.045, "mean_absolute_difference_as_percent_of_the_mean_size": 1.0, "mean_absolute_difference_in_changes_between_members_as_percent_of_their_mean_size": 19.3}}}, {"quantity": "the adiabatic ionisation energy, in eV", "methods_and_checks": ["Single points in PySCF, in a triple-zeta basis with diffuse functions (quadruple zeta for CCSD(T)), on ωB97X-D3(BJ) structures, with a shared spin–orbit shift and, unless the value is vertical, zero-point energy. A member may never have been made. Each ion has the lowest form that any start reached. Other isomers weren't searched for, and may lie lower. The check that follows covers only the members that are marked as within it. On 23 measured adiabatic ionisation energies of transition metals' compounds (small oxides, carbonyls, Cp compounds and three monofluorides), ωB97M-V is off by a mean of 0.22 eV (2.9%), which passes the limit of 5% that was set beforehand, as do its trends."], "members": [{"member": "CoCl3", "note": "CoCl3⁺ has 1 new Cl–Cl contact at a bonding distance (2.00 Å). So this value isn't comparable with an intact ion's. In r²SCAN-D4 the adiabatic ionisation energy is above the vertical one, by up to 0.81 eV in electronic energy, which a method's own lowest structures and states couldn't give. These are single points on ωB97X-D3(BJ)'s, so at least one of the two values is poor there. In r²SCAN-D4, CoCl3⁺ slid away from the electronic state that it started in.", "ωB97M-V": 10.55, "PBE0-D3(BJ)": 10.81, "r²SCAN-D4": 11.45, "B2GP-PLYP-D3(BJ)": 10.74, "CCSD(T)": 10.87}, {"member": "CoCl2Br", "note": "CoCl2Br⁺ has 1 new Cl–Br contact at a bonding distance (2.16 Å). So this value isn't comparable with an intact ion's. In r²SCAN-D4 the adiabatic ionisation energy is above the vertical one, by up to 0.28 eV in electronic energy, which a method's own lowest structures and states couldn't give. These are single points on ωB97X-D3(BJ)'s, so at least one of the two values is poor there. In r²SCAN-D4, CoCl2Br⁺ slid away from the electronic state that it started in.", "ωB97M-V": 10.06, "PBE0-D3(BJ)": 10.32, "r²SCAN-D4": 10.95, "B2GP-PLYP-D3(BJ)": 10.26, "CCSD(T)": 10.36}, {"member": "CoClBr2", "note": "CoClBr2⁺ has 1 new Br–Br contact at a bonding distance (2.30 Å). So this value isn't comparable with an intact ion's. ωB97M-V is 0.36 eV from CCSD(T) for this value, so the main value is unsure. In r²SCAN-D4 the adiabatic ionisation energy is above the vertical one, by up to 0.14 eV in electronic energy, which a method's own lowest structures and states couldn't give. These are single points on ωB97X-D3(BJ)'s, so at least one of the two values is poor there. Its own record has more doubts.", "ωB97M-V": 9.59, "PBE0-D3(BJ)": 9.89, "r²SCAN-D4": 10.52, "B2GP-PLYP-D3(BJ)": 9.83, "CCSD(T)": 9.95}, {"member": "CoBr3", "note": "CoBr3⁺ has 1 new Br–Br contact at a bonding distance (2.30 Å). So this value isn't comparable with an intact ion's. In r²SCAN-D4 the adiabatic ionisation energy is above the vertical one, by up to 0.28 eV in electronic energy, which a method's own lowest structures and states couldn't give. These are single points on ωB97X-D3(BJ)'s, so at least one of the two values is poor there.", "ωB97M-V": 9.51, "PBE0-D3(BJ)": 9.8, "r²SCAN-D4": 10.41, "B2GP-PLYP-D3(BJ)": 9.81, "CCSD(T)": 9.82}], "agreement": {"margin": 0.05, "all methods": {"on_each_member's_sign": {"agree": 4, "disagree": 0}, "on_each_pair's_order": {"agree": 5, "disagree": 0, "too_close_to_tell": 1}}, "PBE0-D3(BJ) against ωB97M-V": {"on_each_member's_sign": {"agree": 4, "disagree": 0}, "on_each_pair's_order": {"agree": 6, "disagree": 0}, "mean_difference": 0.278, "mean_absolute_difference_as_percent_of_the_mean_size": 2.8, "mean_absolute_difference_in_changes_between_members_as_percent_of_their_mean_size": 4.2}, "r²SCAN-D4 against ωB97M-V": {"on_each_member's_sign": {"agree": 4, "disagree": 0}, "on_each_pair's_order": {"agree": 6, "disagree": 0}, "mean_difference": 0.905, "mean_absolute_difference_as_percent_of_the_mean_size": 9.1, "mean_absolute_difference_in_changes_between_members_as_percent_of_their_mean_size": 3.3}, "B2GP-PLYP-D3(BJ) against ωB97M-V": {"on_each_member's_sign": {"agree": 4, "disagree": 0}, "on_each_pair's_order": {"agree": 5, "disagree": 0, "too_close_to_tell": 1}, "mean_difference": 0.232, "mean_absolute_difference_as_percent_of_the_mean_size": 2.3, "mean_absolute_difference_in_changes_between_members_as_percent_of_their_mean_size": 10.3}, "CCSD(T) against ωB97M-V": {"on_each_member's_sign": {"agree": 4, "disagree": 0}, "on_each_pair's_order": {"agree": 6, "disagree": 0}, "mean_difference": 0.322, "mean_absolute_difference_as_percent_of_the_mean_size": 3.2, "mean_absolute_difference_in_changes_between_members_as_percent_of_their_mean_size": 5.3}}}, {"quantity": "the adiabatic electron affinity, in eV", "methods_and_checks": ["Single points in PySCF, in a triple-zeta basis with diffuse functions (quadruple zeta for CCSD(T)), on ωB97X-D3(BJ) structures, with a shared spin–orbit shift and, unless the value is vertical, zero-point energy. A member may never have been made. Each ion has the lowest form that any start reached. Other isomers weren't searched for, and may lie lower. The check that follows covers only the members that are marked as within it. On 36 measured adiabatic electron affinities of transition metals' compounds (mostly oxides and carbonyls, with only two halides), ωB97M-V is off by a mean of 0.20 eV (9.8%), which passes the limit of 12% that was set beforehand, as do its trends."], "members": [{"member": "CoCl3", "ωB97M-V": 4.62, "PBE0-D3(BJ)": 4.29, "r²SCAN-D4": 3.75, "B2GP-PLYP-D3(BJ)": 4.54, "CCSD(T)": 4.41}, {"member": "CoCl2Br", "ωB97M-V": 4.64, "PBE0-D3(BJ)": 4.29, "r²SCAN-D4": 3.75, "B2GP-PLYP-D3(BJ)": 4.51, "CCSD(T)": 4.41}, {"member": "CoClBr2", "ωB97M-V": 4.65, "PBE0-D3(BJ)": 4.3, "r²SCAN-D4": 3.74, "B2GP-PLYP-D3(BJ)": 4.48, "CCSD(T)": 4.41}, {"member": "CoBr3", "ωB97M-V": 4.66, "PBE0-D3(BJ)": 4.29, "r²SCAN-D4": 3.74, "B2GP-PLYP-D3(BJ)": 4.43, "CCSD(T)": 4.4}], "agreement": {"margin": 0.05, "all methods": {"on_each_member's_sign": {"agree": 4, "disagree": 0}, "on_each_pair's_order": {"agree": 0, "disagree": 0, "too_close_to_tell": 6}}, "PBE0-D3(BJ) against ωB97M-V": {"on_each_member's_sign": {"agree": 4, "disagree": 0}, "on_each_pair's_order": {"agree": 0, "disagree": 0, "too_close_to_tell": 6}, "mean_difference": -0.35, "mean_absolute_difference_as_percent_of_the_mean_size": 7.5, "mean_absolute_difference_in_changes_between_members_as_percent_of_their_mean_size": null}, "r²SCAN-D4 against ωB97M-V": {"on_each_member's_sign": {"agree": 4, "disagree": 0}, "on_each_pair's_order": {"agree": 0, "disagree": 0, "too_close_to_tell": 6}, "mean_difference": -0.897, "mean_absolute_difference_as_percent_of_the_mean_size": 19.3, "mean_absolute_difference_in_changes_between_members_as_percent_of_their_mean_size": null}, "B2GP-PLYP-D3(BJ) against ωB97M-V": {"on_each_member's_sign": {"agree": 4, "disagree": 0}, "on_each_pair's_order": {"agree": 0, "disagree": 0, "too_close_to_tell": 6}, "mean_difference": -0.153, "mean_absolute_difference_as_percent_of_the_mean_size": 3.3, "mean_absolute_difference_in_changes_between_members_as_percent_of_their_mean_size": null}, "CCSD(T) against ωB97M-V": {"on_each_member's_sign": {"agree": 4, "disagree": 0}, "on_each_pair's_order": {"agree": 0, "disagree": 0, "too_close_to_tell": 6}, "mean_difference": -0.235, "mean_absolute_difference_as_percent_of_the_mean_size": 5.1, "mean_absolute_difference_in_changes_between_members_as_percent_of_their_mean_size": null}}}, {"quantity": "the peak of the total cross section for ionisation by electrons, in Å²", "methods_and_checks": ["The binary-encounter-Bethe (BEB) model, on PySCF's Hartree–Fock orbitals with its threshold moved to DFT's ionisation energy, or on G₀W₀'s levels from ωB97X-D3(BJ). Both have core potentials beyond Ne. On 1 measured peak cross section of a transition metal's compound, BEB on Hartree–Fock's levels is off by 0.30 Å² (2.0%), but that is too few to judge."], "members": [{"member": "CoCl3", "BEB on Hartree–Fock's levels": 11.3, "BEB on G₀W₀'s levels": 12.7}, {"member": "CoCl2Br", "BEB on Hartree–Fock's levels": 12.0, "BEB on G₀W₀'s levels": 13.5}, {"member": "CoClBr2", "BEB on Hartree–Fock's levels": 12.8, "BEB on G₀W₀'s levels": 14.3}, {"member": "CoBr3", "BEB on Hartree–Fock's levels": 13.6, "BEB on G₀W₀'s levels": 15.3}], "agreement": {"BEB on G₀W₀'s levels against BEB on Hartree–Fock's levels": {"on_each_member's_sign": {"agree": 4, "disagree": 0}, "on_each_pair's_order": {"agree": 6, "disagree": 0}, "mean_difference": 1.52, "mean_absolute_difference_as_percent_of_the_mean_size": 12.3, "mean_absolute_difference_in_changes_between_members_as_percent_of_their_mean_size": 11.7}}}, {"quantity": "the mean static electronic polarisability, in Å³", "methods_and_checks": ["ωB97M-V without its VV10 term, in PySCF, with all electrons in x2c-TZVPPall and diffuse functions. The polarisability is the electronic part alone, from the dipole in small static fields. The check that follows covers only the members that are marked as within it. On 16 measured polarisabilities (of hydrides, halides, three metallocenes and OsO4), ωB97M-V is off by a mean of 0.31 Å³ (3.6%), which passes the limit of 6% that was set beforehand, as do its trends."], "members": [{"member": "CoCl3", "ωB97M-V": 12.1}, {"member": "CoCl2Br", "ωB97M-V": 13.4}, {"member": "CoClBr2", "ωB97M-V": 14.8}, {"member": "CoBr3", "ωB97M-V": 16.3}]}]}